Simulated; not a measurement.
{"formula": "TlAcTiS4", "space_group": "P2_1/m", "property": "relaxed structure and formation energy", "method": {"name": "r²SCAN+rVV10", "program": "our DFT code", "known_error": "On compounds with a large volume per atom in our tests, it missed measured formation enthalpies by 0.06 eV per atom and volumes by 1.7% on average."}, "notes": ["A learned potential took the relaxation's first steps, and DFT finished it. No distortion of lower symmetry was looked for, except any that an order of spins or orbitals brings, so the crystal may be unstable against one.", "The values with spin–orbit coupling rest on a further run, with no atom moved. All the others leave it out. In our tests on six compounds, our DFT code and VASP differed by 0.01 eV per atom on average in the coupling's effect on the formation energy.", "The hull is built from a list of measured and predicted phases of these elements, in the same method. Most of those were relaxed by a learned potential and then loosely by DFT, which in a few left the potential's cell as it was.", "In our tests the cohesive energies of 22 transition metals missed by 0.4 eV per atom on average, and a compound carries its elements' errors in proportion.", "Without spin–orbit coupling, which lowers free atoms of Tl, Pb, Bi and Po, the cohesive energy is too high.", "A label such as S1 counts that element's sites, in the structure's order.", "Our list of phases has no other structure of this formula, so none was compared.", "Actinium has no stable isotope, so this crystal is radioactive.", "The gap in r²SCAN+rVV10 is typically 20 to 30% too narrow, by our tests."], "structure": {"cell": {"a": 7, "b": 6.67, "c": 8.672, "beta": 108.02}, "sites": [["Tl", "2e", 0.2098, 0.25, 0.4323], ["Ac", "2e", 0.264, 0.25, 0.944], ["Ti", "2e", 0.706, 0.25, 0.7997], ["S", "2e", 0.8949, 0.25, 0.0633], ["S", "2e", 0.9092, 0.25, 0.6436], ["S", "4f", 0.5083, 0.0081, 0.2349]], "relaxed_in": "r²SCAN+rVV10", "before_relaxation": {"source": "a calculated one from the Alexandria database", "space_group": "P2_1/m", "cell": {"a": 7.099, "b": 6.724, "c": 8.895, "beta": 106.86}, "sites": [["Tl", "2e", 0.2113, 0.25, 0.4292], ["Ac", "2e", 0.2658, 0.25, 0.9427], ["Ti", "2e", 0.7171, 0.25, 0.8109], ["S", "2e", 0.9026, 0.25, 0.065], ["S", "2e", 0.9182, 0.25, 0.6552], ["S", "4f", 0.4958, 0.0072, 0.2232]]}}, "values": {"formation_energy_eV_per_atom": -1.639, "energy_above_hull_meV_per_atom": 32, "cohesive_energy_eV_per_atom": 4.98, "band_gap_eV": 2.49, "gap_is_direct": false, "least_direct_gap_eV": 2.53, "density_g_per_cm3": 5.24, "volume_Å3_per_atom": 27.5, "magnetic_order": "none", "formation_energy_with_spin_orbit_eV_per_atom": -1.612, "band_gap_with_spin_orbit_eV": 2.47, "least_direct_gap_with_spin_orbit_eV": 2.51, "dimensions_of_bonding": 3, "is_polar": false, "nearest_neighbours_Å": {"Ti–S": 2.24, "Ac–S": 2.99, "Tl–S": 3.19}, "neighbours": {"Tl": "8 S at 3.19 to 3.48 Å", "Ac": "8 S (6 at 2.99 to 3.07 and 2 at 3.51 Å) and 2 Ti at 3.68 and 3.71 Å", "Ti": "4 S (2 at 2.24, 1 at 2.25 and 1 at 2.26 Å) and 2 Ac at 3.68 and 3.71 Å [TiS₄ tetrahedron, angles 100 to 116°]", "S1": "1 Ti at 2.26 Å, 3 Ac (1 at 3.07 and 2 at 3.51 Å) and 1 Tl at 3.28 Å", "S2": "1 Ti at 2.25 Å, 1 Ac at 2.99 Å and 3 Tl (1 at 3.19 and 2 at 3.45 Å)", "S3": "1 Ti at 2.24 Å, 2 Ac at 3.04 and 3.07 Å and 2 Tl at 3.42 and 3.48 Å"}, "shortest_distances_of_other_pairs_Å": {"Tl–Ti": 3.92}, "lowest_mixture_of_other_formulas": [{"formula": "TlTi3S6", "space_group": "R-3", "share_of_atoms": 0.408, "formation_energy_eV_per_atom": -1.417, "structure_is_by_analogy": true}, {"formula": "TlAc5S8", "space_group": "I-4", "share_of_atoms": 0.286, "formation_energy_eV_per_atom": -2.343, "structure_is_by_analogy": true}, {"formula": "Tl4TiS4", "space_group": "P2_1/c", "share_of_atoms": 0.184, "formation_energy_eV_per_atom": -0.832, "structure_is_from": "the Materials Project"}, {"formula": "AcS2", "space_group": "Pnma", "share_of_atoms": 0.122, "formation_energy_eV_per_atom": -2.207, "structure_is_by_analogy": true}], "energy_above_that_mixture_meV_per_atom": 32}, "notes_on_the_results": {"notes": ["Through its 8 S, Tl shares faces with 2 Ac, edges with 4 Tl, 2 Ac and 3 Ti, and corners with 2 Tl, 4 Ac and 2 Ti. Through its 8 S, Ac shares faces with 2 Tl, edges with 2 Tl, 4 Ac and 4 Ti, and corners with 4 Tl and 2 Ac. Through its 4 S, Ti shares edges with 3 Tl and 4 Ac, and corners with 2 Tl.", "The formation energy is relative to hcp Tl, fcc Ac, ω-Ti (lower in r²SCAN+rVV10 than its usual form) and orthorhombic S₈.", "No moments survive from a start with parallel spins.", "The band gap is indirect, from a point near k = (0.41, 0, −0.6) to Γ. The least direct gap lies at Γ. Here k is in the reciprocal axes of the conventional cell."]}, "run_times": {"relaxation_and_ground_state": ["The learned potential PET-MAD, first guess at the structure, which DFT may not use (14 atoms): 12 s on 4 vCPUs (Intel Xeon).", "Our DFT code, r²SCAN+rVV10 single point, 2 runs (14 atoms): 47 s (3×3×3 k-mesh) and 50 s (24 k-points, spin-polarised) on 4 vCPUs.", "Our DFT code, r²SCAN+rVV10 relaxation, 2 runs (14 atoms): 33 s (96 k-points, 2 steps) and 97 s (24 k-points, 12 steps) on 16 vCPUs (Intel Xeon).", "Our DFT code, r²SCAN+rVV10 single point with band energies, 2 runs (14 atoms, 24 k-points): 14 s (bands at 33 k-points) and 25 s (bands at 75 k-points) on 16 vCPUs (Intel Xeon).", "Our DFT code, r²SCAN+rVV10 single point with band energies (14 atoms, 24 k-points, bands at 11 k-points): 27 s on 4 vCPUs (Intel Xeon).", "Our DFT code, r²SCAN+rVV10+SOC single point with band energies (14 atoms, 3×3×3 k-mesh, bands at 13 k-points): 57 s on 16 vCPUs (Intel Xeon).", "Together these used 69 vCPU-minutes."]}}